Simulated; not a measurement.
{"formula": "Ta4InC3", "space_group": "P6_3/mmc", "property": "orbital make-up of the electronic states", "method": {"name": "r²SCAN, with Löwdin's projections of the states", "program": "our DFT code", "known_error": "In our tests on 61 crystals, our DFT code and VASP agreed within 0.05 eV on a centre and 1 point on a share nine times in ten, but another choice of orbitals often changes a share by 10 to 60% of itself, and typically moves a centre by 0.1 eV, or by 0.3 for an early metal's d and 0.7 for a metal's p."}, "notes": ["Our DFT code projects the states on free atoms' orbitals, made orthogonal by Löwdin's method, and our own script averages over energy, so counts and shares are approximate.", "A shell's centre is the mean energy of the middle 80% of its filled states, over all its element's atoms, and its marks are the means around their 10% and 90% points. Its count includes its share of the bonds, so a formally empty shell has one too.", "Energies are from the Fermi level, and states are counted down to −17 eV. A shell may have gaps between its marks, so its centre is a mean and needn't be a level. Weight in a distant band can pull a mark far out, and the centre too.", "Densities of states are of both spins, and are converged to about 5%, except beside narrow peaks and in dips. Those at the Fermi level are averaged over about 0.1 eV, so beside a steep edge they take in its tail.", "The rest of the states lies in shells that aren't named, such as most elements' outer s, or in no orbital, as between the atoms. Most metals' empty p shells aren't projected on, so their neighbours' counts and shares take in part of that weight.", "These states are calculated without spin–orbit coupling, which would split In 5p and Ta 5d."], "structure": {"cell": {"a": 3.146, "c": 24.853}, "sites": [["Ta", "4e", 0, 0, 0.152], ["Ta", "4f", "1/3", "2/3", 0.0536], ["In", "2c", "1/3", "2/3", 0.25], ["C", "2a", 0, 0, 0], ["C", "4f", "1/3", "2/3", 0.6047]], "relaxed_in": "r²SCAN", "starting_structure": "a calculated one from the Open Quantum Materials Database"}, "values": {"filled_shells": {"Ta 5d": {"electrons_per_atom": 3.8, "centre_eV": -4.34, "lower_mark_eV": null, "upper_mark_eV": -1.1}, "In 5s": {"electrons_per_atom": 1.1, "centre_eV": -6.57, "lower_mark_eV": -9.6, "upper_mark_eV": -3.1}, "In 5p": {"electrons_per_atom": 2.2, "centre_eV": -4.03, "lower_mark_eV": -8.3, "upper_mark_eV": -1.9}, "C 2p": {"electrons_per_atom": 3.3, "centre_eV": -5.3, "lower_mark_eV": -7.4, "upper_mark_eV": -2.8}}, "states_at_the_fermi_level_per_eV_per_atom": 0.33, "mean_states_per_eV_per_atom_in_ranges_from_the_fermi_level": {"−1.5 to 0 eV": 0.29, "−0.3 to 0 eV": 0.25, "0 to 0.3 eV": 0.32, "0 to 1.5 eV": 0.44}, "shares_at_the_fermi_level_percent": {"Ta 5d": 78, "C 2p": 11, "In 5p": 6, "In 5s": 2, "the rest": 4}, "states_at_the_fermi_level_per_eV_per_atom_of_its_element": {"Ta 5d": 0.51, "In 5s": 0.055, "In 5p": 0.15, "C 2p": 0.095}}, "ground_state": {"method": "r²SCAN", "program": "our DFT code", "energy_above_hull_meV_per_atom": 12, "magnetic_order": "none"}, "notes_on_the_results": {"notes": ["Part of Ta 5d lies far down, among the s bands, which pull its lower mark down to −10.1 eV, so that isn't given as a value.", "Within 1.5 eV of the Fermi level the density of states, per eV and atom and averaged over about 0.1 eV, is highest (0.75) at −1.40 eV. It stays above half of that from −1.58 to −1.18 eV, which reaches beyond those 1.5 eV. Within 1.5 eV of the Fermi level it is lowest (0.063) at −0.70 eV."]}, "run_times": {"this_property": ["Our DFT code, r²SCAN single point with density of states (16 atoms, 507 k-points, 1,728-point k-mesh for the density of states): 21 s on 16 vCPUs (AMD EPYC)."]}}